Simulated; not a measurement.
{"property": "core-level binding energies and their shifts (XPS)", "surface": "Si(100)-(2×1), with one H on each dimer atom", "species": "hexyne (3-hexyne), after a reaction on the surface. 2 of its C are each bonded to 1 Si of the surface. It has gone into one of the slab's bonds. Within the slab 1 Si–Si bond opened.", "structure_from": "r²SCAN+rVV10 in our DFT code relaxed it, after a search with a learned potential. That search was for the whole adsorbate and met this product on the way, so other products may lie lower, and the barrier to it wasn't calculated. In that functional it lies at -1.90 eV from the clean slab and the free adsorbate.", "series": ["Core levels of the products of the adsorption of hexyne on the metals, nitrides and oxides that meet in selective deposition, changing the surface", "Core levels of the products of the adsorption of hexyne on Si(100), changing how the surface is ended"], "slab": "The slab was cut from the bulk crystal, with 7 atomic layers and an H-capped back. The lowest 2 layers and their H are held. Here its cell has 56 Si, 34 H and 6 C in all, on 1.18 nm², which makes 0.85 of the added species per nm². This is the flat monohydride, whereas a wafer that was last cleaned in HF is rougher and richer in H.", "definition": "A binding energy is the energy that takes one electron out of that atom's core shell, with the other electrons relaxed and the nuclei held, as in the main line of an X-ray photoelectron spectrum (XPS). It counts from the clean face's vacuum level, with the substrate's own lines held where they are on the clean face, as spectra are aligned in practice. A measured spectrum counts from the sample's Fermi level, and so lies several eV lower, so it's the distances between the lines here, the substrate's included, that compare with one. A shift is this line less the other, so that a positive one is a higher binding energy. Its initial-state part is the change in the depth of the shell's Kohn–Sham level without a hole, and its final-state part is the rest, which is negative where the hole is better screened. Satellites, multiplets and vibrations are left out.", "method": "Plane-wave PAW DFT in VASP 6.6.1, in r²SCAN, HSE06 and PBEsol, all on that one structure, with a cutoff of 450 eV, real-space projectors, Gaussian smearing of 0.05 eV, a shifted 2×2 mesh, and the Coulomb kernel cut off across the vacuum. The PAW files are Si_GW, H and C. Each energy is the difference of two self-consistent total energies, with and without the hole (ΔSCF). The hole is spherical and has no spin, and the rest of the core is frozen. The runs have no spin. The electron leaves the slab. Our own classical correction turns the thin slab, with a hole in every cell, into a thick solid with one hole. It treats the hole as a charge in a layered dielectric (after Komsa and Pasquarello, Phys. Rev. Lett. 110, 095505, 2013), whose permittivity is the slab's own answer to a field in r²SCAN. With a hole the bands' fillings are held, with few or no empty bands, so VASP's warnings of too few bands and of their order are expected. The energy is minimised until a step gains under 3 meV, or for at most 16 steps (twice, if those still gain over 30), in PBEsol from the ground state's orbitals, and then in each other functional from the last one's. That aims at the state which grows out of the ground state, though where the hole pulls an empty level down, electrons can drift into it. HSE06 took one point of that mesh, plus r²SCAN's change from there to the whole mesh. Charges are Bader's, from critic2, and count the hole's own. They're only a rough guide to a shift, since a hole makes its atom's basin swell, and the border between two atoms of one element moves easily. So a species' gain of Bader electrons overstates what the hole draws from the slab, most of all where its atom is bonded to the surface. A bond here is a distance within about 0.4 Å of the sum of two covalent radii.", "scale": "The calculation gives only differences, so each functional is made to match one measured line of each element, which no shift depends on: C 1s at 290.84 eV in CH4 gas (as given by Wang and Chong, 2025); Si 2p3/2 at 107.1 eV in SiH4 gas (our estimate from the 107.3 eV that Ozaki et al., 2016 give for Si 2p, which we take for the doublet's centre).", "known_errors": "Our lab check was on bare and ended faces of Si, Ge, diamond and SiC, small organic molecules on Si and Ge, and bare III–V faces. r²SCAN missed 31 measured shifts between two lines of one element in one sample by 0.12 eV on average, or 25% of their mean size (HSE06 by 0.12 eV and PBEsol by 0.14 eV), and by 0.6 at most, and had the right sign in 24 of the 25 of 0.2 eV or more. It missed 6 distances between lines of unlike elements by 0.17 eV on average, or 0.06% (HSE06 by 0.16 eV and PBEsol by 0.24 eV), and by 0.3 at most. In a change of those from one species or surface to another it missed by 0.23 eV, or 25% of the changes' mean size. That met our own marks. On the molecules by which we chose the PAW files, r²SCAN's shifts differed on average from those of all-electron PySCF, whose whole core relaxes, by 0.05 eV for C (1%; 10 molecules; 0.03 eV in the final-state part alone) and 0.18 eV for Si (7%; 6 molecules; 0.11 eV in the final-state part alone). In tests on a few insulators and semiconductors, a line moved by 0.03 eV on average and 0.16 at most with the holes twice as far apart, at the same coverage (21 holes, in PBEsol); by 0.03 eV on average and 0.10 at most with a thicker slab (9 holes, in PBEsol); by 0.01 eV on average and 0.08 at most with a finer k-mesh (15 holes, in PBEsol); by 0.03 eV on average and 0.13 at most with a cutoff of 600 eV and exact projectors (9 holes, in r²SCAN). No shift of a surface species from a free molecule was checked against measurements, and such a one also has the error of the face's vacuum level. The lines are for this coverage, and include the field of the species in the other cells. In three PBEsol tests outside metals, a quarter of the coverage moved a line by 0.14 to 0.37 eV, or 14 to 27% of the species' change to the vacuum level. A line also depends on its structure: bonds 0.02 Å shorter moved one molecule's Hf 4f by 0.22 eV.", "substrate": {"about": "Its own lines are of a hole on one atom near the clean slab's middle, which is only 4 Å under its outermost atoms, moved by their initial-state shifts to the mean of that element's atoms there.", "binding_energy_eV": {"Si 2p3/2": {"r²SCAN": 103.85, "HSE06": 103.91, "PBEsol": 103.99}}, "standard_deviation_of_those_atoms'_levels_in_r²SCAN_eV": {"Si": 0.17}, "electronic_permittivity_in_the_slab's_middle_in_r²SCAN": 11.2, "change_of_the_vacuum_level_from_the_clean_face's_in_r²SCAN_eV": -0.43}, "lines": [{"line": "C 1s", "atom": "C1", "which_is": "C in C6H10, bonded to 2 C, and to Si of the surface", "atoms_like_it_with_itself": 2, "bond_lengths_ang": {"C": [1.35, 1.52], "surface Si": [1.89]}, "height_over_the_clean_face's_outermost_heavy_atom_ang": 1.6, "binding_energy_eV": {"r²SCAN": 288.43, "HSE06": 288.5, "PBEsol": 288.56}, "shifts": [{"from": "free hexyne's C bonded to 2 C", "eV": {"r²SCAN": -1.37, "HSE06": -1.4, "PBEsol": -1.37}, "initial-state_part_in_r²SCAN_eV": 1.18, "final-state_part_in_r²SCAN_eV": -2.55}], "in_r²SCAN": {"bader_charge_without_and_with_the_hole_e": [-1.45], "species'_gain_of_bader_electrons_with_the_hole": 0.44, "correction_for_the_hole's_images_already_included_eV": 2.72}}, {"line": "C 1s", "atom": "C2", "which_is": "C in C6H10, bonded to 2 H and 2 C", "atoms_like_it_with_itself": 2, "bond_lengths_ang": {"H": [1.09, 1.09], "C": [1.52, 1.53]}, "height_over_the_clean_face's_outermost_heavy_atom_ang": 2.9, "binding_energy_eV": {"r²SCAN": 289.5, "HSE06": 289.52, "PBEsol": 289.54}, "shifts": [{"from": "free hexyne's C bonded to 2 H and 2 C", "eV": {"r²SCAN": -1.78, "HSE06": -1.78, "PBEsol": -1.75}, "initial-state_part_in_r²SCAN_eV": 0.02, "final-state_part_in_r²SCAN_eV": -1.8}], "in_r²SCAN": {"bader_charge_without_and_with_the_hole_e": [0.05, -1.08], "species'_gain_of_bader_electrons_with_the_hole": 0.25, "correction_for_the_hole's_images_already_included_eV": 2.98}}, {"line": "C 1s", "atom": "C3", "which_is": "C in C6H10, bonded to 3 H and C", "atoms_like_it_with_itself": 2, "bond_lengths_ang": {"H": [1.09, 1.09, 1.09], "C": [1.53]}, "height_over_the_clean_face's_outermost_heavy_atom_ang": 3.3, "binding_energy_eV": {"r²SCAN": 289.54, "HSE06": 289.53, "PBEsol": 289.53}, "shifts": [{"from": "free hexyne's C bonded to 3 H and C", "eV": {"r²SCAN": -1.04, "HSE06": -1.08, "PBEsol": -1.08}, "initial-state_part_in_r²SCAN_eV": 0.38, "final-state_part_in_r²SCAN_eV": -1.42}], "in_r²SCAN": {"bader_charge_without_and_with_the_hole_e": [0.03, -1.08], "species'_gain_of_bader_electrons_with_the_hole": 0.18, "correction_for_the_hole's_images_already_included_eV": 3.1}}, {"line": "Si 2p3/2", "atom": "Si4", "which_is": "surface Si bonded to H and 2 Si, and to C of the species", "atoms_like_it_with_itself": 2, "bond_lengths_ang": {"H": [1.5], "Si": [2.35, 2.36], "species C": [1.89]}, "height_over_the_clean_face's_outermost_heavy_atom_ang": 0.1, "binding_energy_eV": {"r²SCAN": 104.23, "HSE06": 104.28, "PBEsol": 104.29}, "shifts": [{"from": "the substrate's own line", "eV": {"r²SCAN": 0.38, "HSE06": 0.37, "PBEsol": 0.3}, "initial-state_part_in_r²SCAN_eV": -0.08, "final-state_part_in_r²SCAN_eV": 0.46}], "in_r²SCAN": {"bader_charge_without_and_with_the_hole_e": [1.29, 0.03], "correction_for_the_hole's_images_already_included_eV": 2.5}}], "agreement_of_the_functionals": {"shifts_whose_sign_they_agree_on": 4, "shifts_whose_sign_they_disagree_on": 0, "their_mean_span": "0.05 eV, or 4% of the shifts' mean size"}, "clean_face's_top_atoms'_binding_energies_in_r²SCAN_eV": ["Si bonded to H and 3 Si, 0.0 Å deep: 104.12", "Si bonded to 4 Si, 1.2 Å deep: 103.87"], "structure": {"about": "In Å, with z along the outward normal. The atoms with lines are numbered, and the rest of the species and the slab's nearest atoms follow.", "cell_ang": [[10.872, 0.0, 0.0], [0.0, 10.872, 0.0], [0.0, 0.0, 24.0]], "atoms": ["C1 0.00 0.00 0.00", "C2 0.61 -0.51 1.30", "C3 0.03 -1.87 1.71", "Si4 0.81 -0.84 -1.49", "C -1.03 2.76 1.72", "C -1.62 1.41 1.30", "C -1.01 0.90 0.00", "H 0.04 2.68 1.88", "H -1.49 3.11 2.65", "H -1.20 3.51 0.95", "H -2.70 1.52 1.17", "H -1.49 0.68 2.10", "H 1.69 -0.62 1.17", "H 0.46 0.21 2.10", "H -1.05 -1.80 1.85", "H 0.48 -2.23 2.63", "H 0.20 -2.62 0.93", "H 1.78 -1.81 -0.89", "Si -1.82 1.75 -1.48", "Si 2.16 0.52 -2.84", "Si -0.57 -2.20 -2.83", "H -2.79 2.72 -0.88", "H 1.00 4.42 -0.22", "H -2.02 -3.51 -0.22", "H -4.45 -1.04 -0.22", "H 3.44 1.95 -0.21"]}, "run_times": ["the ground state of a slab in VASP, in PBEsol and then r²SCAN, with its answer to a field (96 atoms): 363 s on 16 vCPUs (Intel Xeon).", "the ground state of a slab in VASP, in PBEsol and then r²SCAN and then HSE06 (96 atoms): 833 s on 16 vCPUs (AMD EPYC).", "a core hole of a slab in VASP, in PBEsol and then r²SCAN, 4 runs (96 atoms): 214 to 355 s each on 16 vCPUs (AMD EPYC).", "a core hole of a slab in VASP, in PBEsol and then r²SCAN and then HSE06, 4 runs (96 atoms): 290 to 349 s each on 16 vCPUs (AMD EPYC, Intel Xeon)."]}